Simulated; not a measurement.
{"formula": "Y3VO7", "space_group": "C222_1", "property": "refractive index and optical absorption", "method": {"name": "r²SCAN by independent particles, moved to HSE06's gap, without excitons, local fields, phonons or spin–orbit coupling", "program": "dft", "known_error": "In our tests on 54 crystals with direct gaps over 1.2 eV, it missed the refractive index measured below the gap by 3% on average, while Abbe numbers were about a quarter too high, and absorption near the edge was often only half the measured."}, "notes": ["The onsets share the error of HSE06's gap. In our tests on 25 oxides of early transition metals to which it gave 2 to 4 eV, HSE06 missed the measured gap, mostly an edge of absorption, by 0.4 eV on average, and was usually too wide.", "The remaining notes are on the crystal's structure and ground state.", "The gap in r²SCAN is typically 20 to 30% too narrow, by our tests."], "structure": {"cell": {"a": 7.475, "b": 10.297, "c": 7.247}, "sites": [["Y", "4a", 0.05, 0, 0], ["Y", "8c", 0.2308, 0.2721, 0.7623], ["V", "4a", 0.5089, 0, 0], ["O", "4b", 0, 0.1292, 0.25], ["O", "4b", 0, 0.5578, 0.25], ["O", "4b", 0, 0.8596, 0.25], ["O", "8c", 0.164, 0.3763, 0.0478], ["O", "8c", 0.1975, 0.3767, 0.4792]], "relaxed_in": "r²SCAN", "starting_structure": "a guess, made by putting other elements into another crystal's structure, and relaxing or resizing it with learned potentials"}, "values": {"refractive_index_at_long_wavelengths": 2.21, "electronic_permittivity": 4.87, "refractive_index_at_589_nm": 2.33, "refractive_index_at_589_nm_by_polarisation": {"along a": 2.3, "along b": 2.36, "along c": 2.32}, "birefringence_at_long_wavelengths": 0.048, "birefringence_at_589_nm": 0.061, "abbe_number": 12, "onset_of_direct_absorption_at_1_per_μm_eV": 3.14, "onset_above_band_gap_eV": 0.21, "onset_of_direct_absorption_at_10_per_μm_eV": 3.39, "direct_absorption_at_589_nm_per_μm": 0, "efficiency_of_an_ideal_solar_cell_0.5_μm_thick_by_direct_absorption_percent": 3.2}, "ground_state": {"method": "r²SCAN", "program": "dft", "energy_above_hull_meV_per_atom": 71, "magnetic_order": "none"}, "notes_on_the_results": {"notes": ["Every transition is moved up by 1.07 eV, which makes the least direct gap 3.03 eV, as in HSE06. The band gap in HSE06 is 2.93 eV, and without phonons nothing is absorbed between the two.", "The transition across r²SCAN's least direct gap, at Γ, is weak: its Kane energy 2|p|²/m is 0.23 eV, as a mean over polarisations (0.69 along a, 0.00 along b and 0.00 along c). No transition at that point up to 3.0 eV higher has a mean Kane energy of 1 eV.", "Some polarisation reaches 1 per μm at 3.05 eV, and at 3.21 eV all of them do, a spread of 0.15 eV. By axis, it is first reached at 3.05 eV along a, 3.17 eV along b and 3.21 eV along c.", "Up to 10 eV, the mean ε₂, smoothed, has peaks of 4.8 at 4.1 eV and 3.8 at 7.3 eV.", "Sunlight (AM1.5G) offers 2.2 mA/cm² above the band gap of 2.93 eV, of which a film 500 nm thick on a mirror, with no reflection at its front, absorbs 1.3 by direct transitions. With only the radiative loss of a perfect absorber with that gap, a film's efficiency would be 3.2%.", "The remaining notes are on the crystal's structure and ground state.", "An estimate puts this formula's other structure higher. It rests on a stored DFT result in the DFT code's r²SCAN+rVV10, shifted by a fit to the scale of the DFT code's r²SCAN. Only the shift depends on a structure that a learned potential relaxed."]}, "run_times": {"this_property": ["HSE06 single point with band energies (22 atoms, 48 k-points, bands at 4 k-points): 71 s on 16 vCPUs (AMD EPYC).", "r²SCAN single point with independent-particle optics, 2 runs (22 atoms, 60 k-points): 39 s (1 k-point for the optics, 71 empty bands) and 17 min (102 empty bands) on 4 vCPUs (AMD EPYC).", "Together these used 90 vCPU-minutes."]}}